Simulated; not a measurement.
{"series": "Knocking atoms off bare Si(100), with buckled dimers (p(2×2)), then modified (added Br: 10 in the cell, or 8.5 per nm²), along the normal", "what_changes": "the kicked atoms", "about": "These values are gathered from the members' own records, and the series may have further members that aren't given here. A pair of members is compared in the methods that have both. The methods disagree on it if two put it in opposite orders, each by more than any stated margin, and it's otherwise too close to tell if one is within that margin. Signs are counted likewise. A percentage is null where the mean size is within the margin. Agreement between methods doesn't show that they're right.", "quantities": [{"quantity": "the least kick that takes it off, in eV", "methods_and_checks": ["Molecular dynamics in r²SCAN in VASP, on few k-points, with each threshold found to within 3%. Where surfaces are compared, each has one site, chosen for its few bonds to the host, and beside a foreign atom if any is. It needn't be the easiest site. A group's atoms all get the same velocity, and the threshold for a recoil of just one of them could be quite different. A sample was searched again in other functionals. Three thresholds in r²SCAN were checked against electron-beam damage. A threshold's largest part is the energy to free an atom, which was checked by 24 elements' cohesive energies, without zero-point or spin–orbit terms. In r²SCAN those are a mean of 0.36 eV (6%) off, and the differences between elements 0.51 eV (25%), of which 94% have the right sign. The three thresholds meet the marks that were set beforehand, but those differences miss theirs, of 20%, so a comparison between elemental solids is rough."], "members": [{"member": "Br from atom 75, with 1 bond to Si", "note": "Br₃Si leaves.", "r²SCAN": 3.58}, {"member": "Si from atom 64, with 4 bonds to Br and Si", "note": "SiBr₃ leaves. Its own record lists doubts.", "r²SCAN": 4.8}, {"member": "SiBr₃ from atom 64, with 1 bond to Si", "note": "Its own record lists doubts.", "r²SCAN": 2.58}]}, {"quantity": "the frozen removal energy, in eV", "methods_and_checks": ["In VASP, on few k-points. The energy to take the kicked atoms far away with every atom frozen, theirs and the slab's, as single points on the r²SCAN structure. The slab and the free atoms are each neutral, and each the lowest that a few starting spins led to. The other methods start from r²SCAN's electronic states, and only rVV10 has long-range dispersion. Nothing relaxes, so it's more than a desorption energy. It can't be measured."], "members": [{"member": "Br from atom 75, with 1 bond to Si", "r²SCAN": 3.56, "r²SCAN+rVV10": 3.69, "PBEsol": 3.78, "RPBE": 3.14, "HSE06": 3.49}, {"member": "Si from atom 64, with 4 bonds to Br and Si", "note": "Its own record lists doubts.", "r²SCAN": 10.84, "r²SCAN+rVV10": 10.97, "PBEsol": 10.9, "RPBE": 9.71, "HSE06": 11.11}, {"member": "SiBr₃ from atom 64, with 1 bond to Si", "note": "Its own record lists doubts.", "r²SCAN": 2.35, "r²SCAN+rVV10": 2.82, "PBEsol": 2.53, "RPBE": 1.49, "HSE06": 2.22}], "agreement": {"margin": 0.1, "all methods": {"on_each_member's_sign": {"agree": 3, "disagree": 0}, "on_each_pair's_order": {"agree": 3, "disagree": 0}}, "r²SCAN+rVV10 against r²SCAN": {"on_each_member's_sign": {"agree": 3, "disagree": 0}, "on_each_pair's_order": {"agree": 3, "disagree": 0}, "mean_difference": 0.243, "mean_absolute_difference_as_percent_of_the_mean_size": 4.4, "mean_absolute_difference_in_changes_between_members_as_percent_of_their_mean_size": 4.0}, "PBEsol against r²SCAN": {"on_each_member's_sign": {"agree": 3, "disagree": 0}, "on_each_pair's_order": {"agree": 3, "disagree": 0}, "mean_difference": 0.153, "mean_absolute_difference_as_percent_of_the_mean_size": 2.7, "mean_absolute_difference_in_changes_between_members_as_percent_of_their_mean_size": 1.9}, "RPBE against r²SCAN": {"on_each_member's_sign": {"agree": 3, "disagree": 0}, "on_each_pair's_order": {"agree": 3, "disagree": 0}, "mean_difference": -0.803, "mean_absolute_difference_as_percent_of_the_mean_size": 14.4, "mean_absolute_difference_in_changes_between_members_as_percent_of_their_mean_size": 8.4}, "HSE06 against r²SCAN": {"on_each_member's_sign": {"agree": 3, "disagree": 0}, "on_each_pair's_order": {"agree": 3, "disagree": 0}, "mean_difference": 0.0233, "mean_absolute_difference_as_percent_of_the_mean_size": 2.8, "mean_absolute_difference_in_changes_between_members_as_percent_of_their_mean_size": 4.7}}}]}